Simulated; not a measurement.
{"formula": "Ca2FeN2", "space_group": "Pnma", "property": "relaxed structure and formation energy", "method": {"name": "r²SCAN", "program": "dft", "known_error": "On compounds other than oxides and halides in our tests, it missed measured formation enthalpies by 0.06 eV per atom and volumes by 1.6% on average. Its competing phases and elements may have used any of our builds. Put on one zero, their energies agreed within 0.13 meV per atom in nine of ten, but about one magnetic run in fifty ended in another state."}, "notes": ["A learned potential took the relaxation's first steps, and DFT finished it. No distortion of lower symmetry was looked for, except any that an order of spins or orbitals brings, so the crystal may be unstable against one.", "The hull is built from a list of measured and predicted phases of these elements, in the same method. Most of those were relaxed by a learned potential and then loosely by DFT, which in a few left the potential's cell as it was.", "In our tests the cohesive energies of 22 transition metals missed by 0.4 eV per atom on average, and a compound carries its elements' errors in proportion.", "A label such as Ca1 counts that element's sites, in the structure's order.", "The formation energy is relative to fcc Ca, ferromagnetic bcc Fe and N₂ molecules.", "Its gap is called direct or indirect in the zone of the magnetic cell, which is twice as large as the crystal's primitive cell and folds its bands.", "r²SCAN can choose the wrong magnetic order, or give one to a crystal that really has none."], "caution": "Some of these results are doubtful; see the notes after them.", "structure": {"cell": {"a": 6.488, "b": 4.857, "c": 10.064}, "sites": [["Ca", "4c", 0.0574, 0.25, 0.1879], ["Ca", "4c", 0.1502, 0.25, 0.5629], ["Fe", "4c", 0.2188, 0.25, 0.8505], ["N", "4c", 0.3016, 0.25, 0.0248], ["N", "4c", 0.4503, 0.25, 0.7302]], "relaxed_in": "r²SCAN", "before_relaxation": {"source": "a calculated one from the Alexandria database", "space_group": "Pnma", "cell": {"a": 6.253, "b": 4.915, "c": 9.978}, "sites": [["Ca", "4c", 0.053, 0.25, 0.198], ["Ca", "4c", 0.1659, 0.25, 0.5557], ["Fe", "4c", 0.2218, 0.25, 0.8456], ["N", "4c", 0.2926, 0.25, 0.0185], ["N", "4c", 0.457, 0.25, 0.736]]}}, "values": {"formation_energy_eV_per_atom": -0.81, "energy_above_hull_meV_per_atom": 88, "cohesive_energy_eV_per_atom": 4.49, "band_gap_eV": 0.74, "gap_is_direct": false, "least_direct_gap_eV": 0.92, "density_g_per_cm3": 3.44, "volume_Å3_per_atom": 15.86, "magnetic_order": "antiferromagnetic", "kind_of_order_is_decided_in_this_method": true, "net_moment_μB_per_formula_unit": 0.0, "dimensions_of_bonding": 3, "is_polar": false, "nearest_neighbours_Å": {"Fe–N": 1.83, "Ca–N": 2.28}, "neighbours": {"Ca1": "3 N (1 at 2.28 and 2 at 2.47 Å) [CaN₃, with angles of 98 and 160°]", "Ca2": "5 N at 2.43 to 2.57 Å", "Fe": "3 N (1 at 1.83, 1 at 1.92 and 1 at 1.93 Å) [FeN₃ trigonal plane]", "N1": "1 Fe at 1.83 Å and 4 Ca (1 at 2.28, 1 at 2.43 and 2 at 2.48 Å)", "N2": "2 Fe at 1.92 and 1.93 Å (166° apart) and 4 Ca (1 at 2.45, 2 at 2.47 and 1 at 2.57 Å)"}, "shortest_distances_of_other_pairs_Å": {"Ca–Fe": 2.93, "Ca–Ca": 3.33, "Fe–Fe": 3.82}, "lowest_mixture_of_other_formulas": [{"formula": "Ca8Fe3N8", "space_group": "C2/m", "share_of_atoms": 0.95, "formation_energy_eV_per_atom": -0.916, "structure_is_from": "the Materials Project"}, {"formula": "Fe", "share_of_atoms": 0.05}], "energy_above_that_mixture_meV_per_atom": 60}, "notes_on_the_results": {"notes": ["Through its 3 N, Ca1 shares edges with 2 Ca, and corners with 5 Ca (Ca–N–Ca 99 to 160°) and 5 Fe. Through its 5 N, Ca2 shares edges with 4 Ca and 2 Fe, and corners with 7 Ca (Ca–N–Ca 99 to 163°) and 3 Fe. Through its 3 N, Fe shares edges with 2 Ca, and corners with 8 Ca and 2 Fe (Fe–N–Fe 166°).", "The crystal lies 88 meV per atom above another structure of this formula, one from the Materials Project in space group C2/m. That structure has a formation energy of −0.897 eV per atom and 15.6 Å³ per atom, and is listed with 10 atoms in its primitive cell. On its own mesh of k-points, that structure's gap is 0.6 eV in r²SCAN (a full calculation may find another magnetic order, and a gap that differs by about 1 eV). The Materials Project or the COD lists a sample in that space group.", "Without a U, the gap in r²SCAN of a compound with moments on an open d shell can be several times too narrow."]}, "run_times": {"relaxation_and_ground_state": ["The learned potential PET-OMat, first guess at the structure, which DFT may not use (20 atoms): 11 s on 4 vCPUs (AMD EPYC).", "r²SCAN single point, 4 runs (20 atoms): from 14 s to 32 s (both of those: 36 k-points, spin-polarised) on 4 vCPUs (AMD EPYC), summing to 82 s.", "r²SCAN single point, 30 runs (spin-polarised): from 13 s (20 atoms, 144 k-points, light settings) to 63 s (40 atoms, 144 k-points) on 16 vCPUs, summing to 13 min.", "r²SCAN relaxation, 8 runs (spin-polarised): from 32 s (40 atoms, 45 k-points, 7 steps) to 2.1 min (40 atoms, 72 k-points, 9 steps) on 16 vCPUs (AMD EPYC), summing to 7.0 min.", "r²SCAN single point with band energies, 6 runs (40 atoms, 72 k-points, spin-polarised): from 41 s (bands at 15 k-points) to 1.9 min (bands at 90 k-points) on 16 vCPUs, summing to 6.9 min.", "Together these used 7.2 vCPU-hours."]}}